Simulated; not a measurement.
{"material": "Fm-3m ScSe(100) on I4/mmm HfH₂(101)", "family": "joints between two conductors", "design": {"substrate": "HfH2", "film": "ScSe", "fit": 1}, "method": "One abrupt interface between two stoichiometric slabs in vacuum, at 0 K, with the film strained to the substrate. Indices are on the axes of each space group's standard setting. Each crystal was relaxed beforehand in r²SCAN+rVV10 in VASP. The learned potential PET-MAD ranked its faces and endings, and with D3 chose the arrangement, and but for magnetic metals and some other magnets set the film's thinning and inner displacements and each slab's far face, which DFT holds as they are. r²SCAN+rVV10 in our DFT code (PAW, 480 eV, dipole correction) relaxed up to 6 Å on each side of the interface, and the same atoms of each slab alone, for up to three pairs of endings. The values are those of the pair with the highest work of separation less the cost of its two cuts, which is the potential's less what the bare slabs gain in DFT.", "check_against_measurements": {"summary": "The works were compared with published values for 30 pairs. The 6 pairs of solid elements, whose values rest on estimated surface energies, were 0.27 J/m² off (root mean square), but the 24 of a metal on a carbide, nitride or boride, mostly measured as liquid drops and then raised by 28% (the median by which the solid metals' calculated surface energies exceed their liquids' measured surface tensions), were 1.3 J/m² too high on average, and their differences hardly beat predicting none (1.15 against 1.26 J/m²). The work functions of 41 faces, nearly all of elements, were 0.31 eV off, and 0.11 eV too low on average. Works between other compounds, and the distance, are unchecked. About a fifth of the library was added after this comparison: most of its magnets, ordered alloys and semimetals, every crystal of over 24 atoms, and those with Pr, Nd or a noble gas.", "properties": {"work of separation": {"bar": "missed, with an error in a change of 1.18 J/m², against a bar of 0.45 and 1.44 for predicting no change", "least_change_taken_as_resolved": "1.45 J/m²"}, "contact potential": {"bar": "missed, with an error in a change of 0.41 eV, against a bar of 0.30 and 0.82 for predicting no change", "least_change_taken_as_resolved": "0.45 eV"}}}, "warnings": ["Nothing tests how far the two crystals would react in time, or whether this interface could be grown. Other faces, endings or oxygen contents can give very different values."], "substrate": {"formula": "HfH2", "space_group": "I4/mmm", "lattice_lengths_A": [3.45, 3.45, 4.309], "face": "(101)", "cells_in_the_ending": 1, "outer_planes_before_relaxing": "H, Hf at 0.7 Å, H at 1.3 Å, H at 2.7 Å", "on_the_relaxed_bare_face": "each element's outermost atom lies at a depth of 0.0 Å for H and 0.9 Å for Hf", "bare_work_function_eV": 3.8}, "film": {"formula": "ScSe", "space_group": "Fm-3m", "lattice_lengths_A": [5.454, 5.454, 5.454], "face": "(100)", "cells_in_the_ending": 1, "outer_planes_before_relaxing": "ScSe, ScSe at 2.7 Å", "on_the_relaxed_bare_face": "each element's outermost atom lies at a depth of 0.0 Å for Se and 0.5 Å for Sc", "note": "The lattice lengths are the unstrained crystal's, and the bare levels the strained film's.", "bare_work_function_eV": 3.06}, "fit": "7 cells of ScSe(100) on 11 of HfH₂(101), with [001] along [10-1], in 104.7 Å² and 202 atoms; the film is strained by +1.2% and −0.6% in the plane and +0.1% along its normal", "values": {"work_of_separation_J_per_m2": 1.11, "shortest_distance_across_A": 2.25, "contact_potential_eV": -0.74}, "standard_errors": {}, "definitions": {"work_of_separation_J_per_m2": "The energy to part the interface into two relaxed slabs, with the film still strained.", "shortest_distance_across_A": "The shortest distance between an atom of the substrate and one of the film.", "contact_potential_eV": "The film's work function less the substrate's, on the bare faces that join."}, "search": ["the learned potential PET-MAD, with D3's dispersion, relaxed 32 placings, and has a work of separation of 1.21 J/m² for this one", "HfH₂ ends, before relaxing and in one cell of its face, in H, Hf at 0.7 Å, H at 1.3 Å, H at 2.7 Å", "ScSe ends, before relaxing and in one cell of its face, in ScSe, ScSe at 2.7 Å"], "other_endings": [], "bonding": "shortest distance across 2.25 Å (Sc–H, the film's atom first); contacts within 1.17 times their covalent radii and 0.7 Å of both atoms' shortest: Sc–H 6.7 per nm² at 2.25–2.32 Å, Se–Hf 9.5 per nm² at 2.77–3.18 Å", "structure": {"cell_A": [[-4.681, 2.926, 0.0], [-12.397, -14.628, 0.0], [0.0, 0.0, 35.84]], "symbols": "H Hf H H Hf H H Hf H H Hf H H Hf H H Hf H H Hf H H Hf H H Hf H H Hf H H Hf H H Hf H H Hf H H Hf H H Hf H H Hf H H Hf H H Hf H H Hf H H Hf H H Hf H H Hf H H Hf H H Hf H H Hf H H Hf H H Hf H H Hf H H Hf H H Hf H H Hf H H Hf H H Hf H H Hf H H Hf H H Hf H H Hf H H Hf H H Hf H H Hf H H Hf H H Hf H H Hf H H Hf H Sc Se Sc Se Sc Se Sc Se Sc Se Sc Se Sc Se Sc Se Sc Se Sc Se Sc Se Sc Se Sc Se Sc Se Sc Se Sc Se Sc Se Sc Se Sc Se Sc Se Sc Se Sc Se Sc Se Sc Se Sc Se Sc Se Sc Se Sc Se Sc Se Sc Se Sc Se Sc Se Sc Se Sc Se Sc Se", "substrate_atoms": 132, "positions_from_the_learned_potential_A": [[-12.83, -10.29, 6.56], [-14.43, -9.29, 7.37], [-11.4, -11.19, 8.06], [-14.66, -9.15, 9.39], [-11.61, -11.05, 10.13], [-13.24, -10.04, 10.8], [-11.79, -10.94, 12.16], [-13.41, -9.92, 12.87], [-10.34, -11.83, 13.59], [-13.55, -9.81, 14.92], [-13.65, -11.8, 15.58], [-12.2, -10.65, 16.37], [-9.58, -10.29, 6.56], [-11.18, -9.29, 7.37], [-12.82, -8.27, 8.06], [-11.41, -9.15, 9.39], [-13.04, -8.13, 10.13], [-9.98, -10.04, 10.8], [-13.24, -8.03, 12.15], [-10.18, -9.93, 12.85], [-11.78, -8.9, 13.57], [-10.32, -9.78, 14.9], [-10.49, -11.68, 15.7], [-13.59, -7.64, 16.34], [-11.01, -7.36, 6.56], [-7.92, -9.29, 7.37], [-9.57, -8.27, 8.06], [-8.16, -9.15, 9.39], [-9.78, -8.13, 10.13], [-11.41, -7.11, 10.8], [-9.96, -8.03, 12.14], [-11.59, -7.02, 12.79], [-8.52, -8.94, 13.47], [-11.71, -6.9, 14.82], [-11.95, -8.75, 15.67], [-10.25, -7.79, 16.06], [-7.75, -7.36, 6.56], [-9.35, -6.37, 7.37], [-11.0, -5.34, 8.06], [-9.58, -6.22, 9.39], [-11.21, -5.2, 10.13], [-8.15, -7.11, 10.8], [-11.36, -5.1, 12.13], [-8.31, -7.01, 12.76], [-9.94, -5.99, 13.4], [-8.42, -6.93, 14.76], [-8.63, -8.77, 15.5], [-6.83, -7.93, 16.2], [-9.18, -4.44, 6.56], [-6.1, -6.37, 7.37], [-7.74, -5.34, 8.06], [-6.33, -6.22, 9.39], [-7.96, -5.2, 10.13], [-9.58, -4.19, 10.8], [-8.11, -5.08, 12.14], [-9.73, -4.05, 12.78], [-6.66, -5.98, 13.47], [-9.88, -3.99, 14.81], [-10.02, -5.93, 15.38], [-8.43, -4.92, 16.07], [-5.92, -4.44, 6.56], [-7.52, -3.44, 7.37], [-9.17, -2.41, 8.06], [-7.75, -3.3, 9.39], [-4.7, -5.2, 10.13], [-6.32, -4.19, 10.8], [-4.87, -5.06, 12.15], [-6.5, -4.05, 12.85], [-8.12, -3.06, 13.57], [-6.68, -3.98, 14.89], [-6.85, -5.94, 15.49], [-5.35, -4.91, 16.33], [-7.35, -1.51, 6.56], [-4.27, -3.44, 7.37], [-5.91, -2.41, 8.06], [-4.5, -3.3, 9.39], [-6.13, -2.28, 10.13], [-7.75, -1.26, 10.8], [-6.3, -2.15, 12.16], [-7.92, -1.15, 12.87], [-4.86, -3.07, 13.59], [-3.38, -3.99, 14.91], [-8.31, -2.97, 15.67], [-6.73, -1.91, 16.37], [-4.09, -1.51, 6.56], [-5.69, -0.52, 7.37], [-2.66, -2.41, 8.06], [-5.92, -0.37, 9.39], [-2.87, -2.28, 10.13], [-4.5, -1.26, 10.8], [-3.02, -2.19, 12.15], [-4.64, -1.18, 12.83], [-6.24, -0.19, 13.53], [-4.7, -1.1, 14.87], [-5.05, -2.99, 15.7], [-3.32, -2.09, 16.04], [-5.52, 1.42, 6.56], [-2.44, -0.52, 7.37], [-4.08, 0.51, 8.06], [-2.67, -0.37, 9.39], [-4.3, 0.65, 10.13], [-1.24, -1.26, 10.8], [-4.42, 0.73, 12.14], [-1.36, -1.2, 12.8], [-2.97, -0.18, 13.48], [-1.3, -1.18, 14.83], [-6.33, -0.09, 15.58], [-4.49, 0.74, 16.25], [-14.66, -13.21, 6.56], [-3.87, 2.41, 7.37], [-0.83, 0.51, 8.06], [-4.1, 2.56, 9.39], [-1.04, 0.65, 10.13], [-2.67, 1.66, 10.8], [-13.56, -13.9, 12.14], [-15.17, -12.88, 12.8], [-16.79, -11.87, 13.48], [-2.76, 1.7, 14.83], [-2.92, -0.24, 15.49], [-13.59, -13.82, 16.25], [-11.41, -13.21, 6.56], [-13.01, -12.22, 7.37], [-14.65, -11.19, 8.06], [-13.24, -12.07, 9.39], [-14.87, -11.05, 10.13], [-11.81, -12.96, 10.8], [-15.01, -10.96, 12.15], [-11.94, -12.86, 12.83], [-13.54, -11.85, 13.53], [-12.03, -12.83, 14.87], [-16.7, -11.88, 15.49], [-15.21, -10.71, 16.04], [-10.48, -5.64, 28.92], [-8.14, -7.1, 29.28], [-8.14, -7.1, 26.5], [-10.48, -5.64, 26.36], [-10.48, -5.63, 23.71], [-8.14, -7.09, 23.71], [-8.15, -7.09, 20.85], [-10.49, -5.63, 20.98], [-10.88, -5.39, 18.29], [-8.47, -6.9, 18.03], [-9.57, -9.4, 28.92], [-11.91, -7.94, 29.28], [-11.92, -7.94, 26.5], [-9.58, -9.4, 26.36], [-9.58, -9.39, 23.71], [-11.92, -7.93, 23.71], [-11.86, -7.98, 21.02], [-9.52, -9.42, 21.02], [-9.51, -9.59, 18.35], [-11.79, -8.03, 18.36], [-12.45, -14.0, 28.92], [-14.79, -12.54, 29.28], [-14.79, -12.54, 26.5], [-12.45, -14.0, 26.36], [-12.45, -13.99, 23.71], [-14.79, -12.52, 23.71], [-14.83, -12.5, 20.91], [-12.51, -13.97, 21.0], [-12.85, -13.8, 18.32], [-15.09, -12.29, 18.17], [-13.35, -10.24, 28.92], [-11.01, -11.7, 29.28], [-11.01, -11.7, 26.5], [-13.35, -10.24, 26.36], [-13.35, -10.23, 23.71], [-11.01, -11.69, 23.71], [-11.0, -11.71, 21.03], [-13.33, -10.25, 21.04], [-13.16, -10.33, 18.37], [-10.89, -11.86, 18.39], [-7.6, -1.04, 28.92], [-5.26, -2.5, 29.28], [-5.26, -2.5, 26.5], [-7.61, -1.04, 26.36], [-7.61, -1.03, 23.71], [-5.27, -2.49, 23.71], [-5.25, -2.51, 21.03], [-7.58, -1.05, 21.04], [-7.44, -1.19, 18.38], [-5.07, -2.56, 18.39], [-3.83, -0.21, 28.92], [-1.49, -1.67, 29.28], [-1.49, -1.67, 26.5], [-3.83, -0.2, 26.36], [-3.83, -0.2, 23.71], [-1.49, -1.66, 23.71], [-1.56, -1.63, 20.91], [-3.89, -0.14, 21.0], [-4.18, 0.05, 18.32], [-1.84, -1.51, 18.16], [-6.7, -4.8, 28.92], [-9.04, -3.34, 29.28], [-9.04, -3.34, 26.5], [-6.7, -4.8, 26.36], [-6.7, -4.79, 23.71], [-9.04, -3.33, 23.71], [-8.99, -3.36, 21.02], [-6.67, -4.83, 21.02], [-6.54, -4.78, 18.35], [-8.93, -3.4, 18.36]], "relaxed_positions_A": [[-12.83, -10.29, 6.56], [-14.43, -9.29, 7.37], [-11.4, -11.19, 8.06], [-14.66, -9.15, 9.39], [-11.61, -11.05, 10.13], [-13.24, -10.04, 10.8], [-11.83, -10.93, 12.17], [-13.46, -9.89, 12.87], [-10.39, -11.8, 13.61], [-13.56, -9.81, 14.9], [-13.68, -11.79, 15.6], [-12.18, -10.64, 16.38], [-9.58, -10.29, 6.56], [-11.18, -9.29, 7.37], [-12.82, -8.27, 8.06], [-11.41, -9.15, 9.39], [-13.04, -8.13, 10.13], [-9.98, -10.04, 10.8], [-13.28, -8.01, 12.16], [-10.24, -9.9, 12.85], [-11.85, -8.88, 13.59], [-10.35, -9.78, 14.89], [-10.52, -11.7, 15.73], [-13.6, -7.64, 16.36], [-11.01, -7.36, 6.56], [-7.92, -9.29, 7.37], [-9.57, -8.27, 8.06], [-8.16, -9.15, 9.39], [-9.78, -8.13, 10.13], [-11.41, -7.11, 10.8], [-9.99, -8.01, 12.14], [-11.65, -6.99, 12.79], [-8.58, -8.91, 13.49], [-11.79, -6.88, 14.82], [-11.96, -8.72, 15.7], [-10.27, -7.71, 16.08], [-7.75, -7.36, 6.56], [-9.35, -6.37, 7.37], [-11.0, -5.34, 8.06], [-9.58, -6.22, 9.39], [-11.21, -5.2, 10.13], [-8.15, -7.11, 10.8], [-11.4, -5.08, 12.12], [-8.35, -6.98, 12.78], [-9.97, -5.97, 13.36], [-8.49, -6.89, 14.78], [-8.7, -8.73, 15.51], [-6.91, -7.88, 16.17], [-9.18, -4.44, 6.56], [-6.1, -6.37, 7.37], [-7.74, -5.34, 8.06], [-6.33, -6.22, 9.39], [-7.96, -5.2, 10.13], [-9.58, -4.19, 10.8], [-8.15, -5.06, 12.14], [-9.79, -4.01, 12.79], [-6.72, -5.94, 13.49], [-9.94, -3.92, 14.82], [-10.13, -5.87, 15.32], [-8.54, -4.93, 16.08], [-5.92, -4.44, 6.56], [-7.52, -3.44, 7.37], [-9.17, -2.41, 8.06], [-7.75, -3.3, 9.39], [-4.7, -5.2, 10.13], [-6.32, -4.19, 10.8], [-4.91, -5.03, 12.16], [-6.56, -4.01, 12.85], [-8.18, -3.01, 13.59], [-6.71, -3.95, 14.89], [-6.93, -5.9, 15.51], [-5.37, -4.9, 16.35], [-7.35, -1.51, 6.56], [-4.27, -3.44, 7.37], [-5.91, -2.41, 8.06], [-4.5, -3.3, 9.39], [-6.13, -2.28, 10.13], [-7.75, -1.26, 10.8], [-6.33, -2.13, 12.17], [-7.98, -1.12, 12.87], [-4.92, -3.04, 13.61], [-3.41, -3.98, 14.9], [-8.36, -2.97, 15.7], [-6.74, -1.93, 16.38], [-4.09, -1.51, 6.56], [-5.69, -0.52, 7.37], [-2.66, -2.41, 8.06], [-5.92, -0.37, 9.39], [-2.87, -2.28, 10.13], [-4.5, -1.26, 10.8], [-3.05, -2.16, 12.16], [-4.7, -1.14, 12.84], [-6.3, -0.16, 13.55], [-4.73, -1.09, 14.87], [-5.05, -2.96, 15.73], [-3.33, -2.07, 16.11], [-5.52, 1.42, 6.56], [-2.44, -0.52, 7.37], [-4.08, 0.51, 8.06], [-2.67, -0.37, 9.39], [-4.3, 0.65, 10.13], [-1.24, -1.26, 10.8], [-4.46, 0.76, 12.15], [-1.42, -1.15, 12.82], [-3.01, -0.16, 13.49], [-1.34, -1.16, 14.87], [-6.36, -0.08, 15.6], [-4.52, 0.77, 16.26], [-14.66, -13.21, 6.56], [-3.87, 2.41, 7.37], [-0.83, 0.51, 8.06], [-4.1, 2.56, 9.39], [-1.04, 0.65, 10.13], [-2.67, 1.66, 10.8], [-13.61, -13.88, 12.15], [-15.23, -12.84, 12.82], [-16.83, -11.85, 13.49], [-2.8, 1.73, 14.87], [-2.95, -0.22, 15.51], [-13.63, -13.82, 16.26], [-11.41, -13.21, 6.56], [-13.01, -12.22, 7.37], [-14.65, -11.19, 8.06], [-13.24, -12.07, 9.39], [-14.87, -11.05, 10.13], [-11.81, -12.96, 10.8], [-15.05, -10.94, 12.16], [-12.0, -12.83, 12.84], [-13.59, -11.82, 13.55], [-12.06, -12.82, 14.87], [-16.74, -11.87, 15.52], [-15.25, -10.72, 16.11], [-10.46, -5.66, 29.01], [-8.12, -7.13, 29.36], [-8.12, -7.13, 26.59], [-10.46, -5.66, 26.45], [-10.46, -5.65, 23.8], [-8.12, -7.12, 23.8], [-8.1, -7.13, 20.85], [-10.44, -5.67, 21.04], [-10.84, -5.42, 18.28], [-8.42, -6.93, 18.03], [-9.55, -9.43, 29.01], [-11.89, -7.96, 29.36], [-11.9, -7.96, 26.59], [-9.56, -9.42, 26.45], [-9.56, -9.41, 23.8], [-11.9, -7.95, 23.8], [-11.89, -7.99, 21.11], [-9.52, -9.41, 21.09], [-9.47, -9.56, 18.37], [-11.78, -8.05, 18.45], [-12.43, -14.02, 29.01], [-14.77, -12.56, 29.36], [-14.77, -12.56, 26.59], [-12.43, -14.02, 26.45], [-12.43, -14.01, 23.8], [-14.77, -12.55, 23.8], [-14.83, -12.53, 20.91], [-12.47, -13.98, 21.08], [-12.76, -13.78, 18.36], [-15.06, -12.34, 18.17], [-13.33, -10.26, 29.01], [-10.99, -11.72, 29.36], [-10.99, -11.72, 26.59], [-13.33, -10.26, 26.45], [-13.33, -10.25, 23.8], [-10.99, -11.71, 23.8], [-10.94, -11.71, 21.12], [-13.32, -10.29, 21.1], [-13.19, -10.35, 18.37], [-10.86, -11.83, 18.47], [-7.58, -1.07, 29.01], [-5.24, -2.53, 29.36], [-5.24, -2.53, 26.59], [-7.59, -1.07, 26.45], [-7.59, -1.06, 23.8], [-5.25, -2.52, 23.8], [-5.23, -2.57, 21.12], [-7.54, -1.05, 21.1], [-7.44, -1.14, 18.37], [-5.09, -2.59, 18.47], [-3.81, -0.23, 29.01], [-1.47, -1.69, 29.36], [-1.47, -1.69, 26.59], [-3.81, -0.23, 26.45], [-3.81, -0.22, 23.8], [-1.47, -1.68, 23.8], [-1.51, -1.64, 20.91], [-3.86, -0.2, 21.08], [-4.16, -0.03, 18.36], [-1.78, -1.52, 18.17], [-6.68, -4.83, 29.01], [-9.02, -3.37, 29.36], [-9.02, -3.37, 26.59], [-6.68, -4.83, 26.45], [-6.68, -4.82, 23.8], [-9.02, -3.35, 23.8], [-8.98, -3.34, 21.11], [-6.67, -4.86, 21.09], [-6.52, -4.84, 18.37], [-8.89, -3.42, 18.45]], "largest_force_eV_per_A": 0.047}, "run_times": ["structure search with the learned potential PET-MAD and D3 (202 atoms): 256 s on 16 vCPUs (AMD EPYC).", "r²SCAN+rVV10 relaxation of a slab in our DFT code, 3 runs (70 to 202 atoms): 151 to 782 s each on 16 vCPUs (AMD EPYC).", "r²SCAN+rVV10 single point of a slab in our DFT code, 3 runs (70 to 202 atoms): 77 to 352 s each on 16 vCPUs (AMD EPYC)."]}